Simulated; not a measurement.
{"formula": "Y4FeGa6Ge6", "space_group": "Im-3m", "property": "relaxed structure and formation energy", "method": {"name": "r²SCAN", "program": "dft", "known_error": "On magnetic metals in our tests, it missed measured formation enthalpies by 0.08 eV per atom and volumes by 2% on average. Its competing phases and elements may have used any of our builds. Put on one zero, their energies agreed within 0.13 meV per atom in nine of ten, but about one magnetic run in fifty ended in another state."}, "notes": ["A learned potential took the relaxation's first steps, and DFT finished it. No distortion of lower symmetry was looked for, except any that an order of spins or orbitals brings, so the crystal may be unstable against one.", "The hull is built from a list of measured and predicted phases of these elements, in the same method. Most of those were relaxed by a learned potential and then loosely by DFT, which in a few left the potential's cell as it was.", "In our tests the cohesive energies of 22 transition metals missed by 0.4 eV per atom on average, and a compound carries its elements' errors in proportion.", "The states at the Fermi level are averaged over about 0.1 eV.", "Our list of phases has no other structure of this formula, so none was compared.", "The relaxed crystal is itself among the listed phases, one from the Materials Project.", "r²SCAN puts the magnetic metals Cr, Fe and Co too low in energy beside many of their compounds, so one that has been made can seem unstable, most of all where that element is among its competing phases. In our tests, the formation energies of CoSb, Co₂P, Zr₂Co, HfCo₂, FeGe, FeSi and Cr₃Si lay about 0.1 to 0.2 eV per atom above measured ones, but those of Pt's alloys with Cr or Fe (CrPt₃, FePt, FePt₃ and Fe₃Pt) lay about as far below.", "r²SCAN can give a metal moments that are too large, or that the real one lacks, and can choose the wrong order."], "structure": {"cell": {"a": 8.594}, "sites": [["Y", "8c", 0.25, 0.25, 0.25], ["Fe", "2a", 0, 0, 0], ["Ga", "12d", 0.25, 0, 0.5], ["Ge", "12e", 0.2916, 0, 0]], "relaxed_in": "r²SCAN", "before_relaxation": {"source": "a calculated one from the Materials Project", "space_group": "Im-3m", "cell": {"a": 8.672}, "sites": [["Y", "8c", 0.25, 0.25, 0.25], ["Fe", "2a", 0, 0, 0], ["Ga", "12d", 0.25, 0, 0.5], ["Ge", "12e", 0.2884, 0, 0]]}}, "values": {"formation_energy_eV_per_atom": -0.464, "energy_above_hull_meV_per_atom": 79, "cohesive_energy_eV_per_atom": 4.08, "band_gap_eV": 0.0, "states_at_fermi_level_per_eV_per_atom": 0.31, "unenhanced_sommerfeld_coefficient_mJ_per_K2_per_mol_of_atoms": 0.74, "density_g_per_cm3": 6.62, "volume_Å3_per_atom": 18.67, "magnetic_order": "antiferromagnetic", "kind_of_order_is_decided_in_this_method": true, "net_moment_μB_per_formula_unit": 0.0, "dimensions_of_bonding": 3, "is_polar": false, "nearest_neighbours_Å": {"Fe–Ge": 2.51, "Ga–Ge": 2.8, "Y–Ga": 3.04}, "neighbours": {"Y": "6 Ga at 3.04 Å and 6 Ge at 3.06 Å [cuboctahedron]", "Fe": "6 Ge at 2.51 Å [octahedron]", "Ga": "4 Ge at 2.80 Å, 4 Ga at 3.04 Å and 4 Y at 3.04 Å", "Ge": "1 Fe at 2.51 Å, 4 Ga at 2.80 Å and 4 Y at 3.06 Å"}, "shortest_distances_of_other_pairs_Å": {"Ge–Ge": 3.54, "Y–Fe": 3.72}, "lowest_mixture_of_other_formulas": [{"formula": "Y2Ga3Ge", "space_group": "Pmm2", "share_of_atoms": 0.647, "formation_energy_eV_per_atom": -0.758, "structure_is_from": "Alexandria"}, {"formula": "Ge", "share_of_atoms": 0.216}, {"formula": "YFe2Ge2", "space_group": "I4/mmm", "share_of_atoms": 0.073, "formation_energy_eV_per_atom": -0.473, "structure_is_from": "the Materials Project"}, {"formula": "YFe6Ga6", "space_group": "Immm", "share_of_atoms": 0.064, "formation_energy_eV_per_atom": -0.277, "structure_is_from": "the Materials Project"}], "energy_above_that_mixture_meV_per_atom": 79}, "notes_on_the_results": {"notes": ["The formation energy is relative to hcp Y (ferromagnetic in r²SCAN, unlike the real metal; the moments lower that metal by about 40 meV per Y atom), ferromagnetic bcc Fe, α-Ga and diamond Ge."]}, "run_times": {"relaxation_and_ground_state": ["The learned potential PET-OMat, first guess at the structure, which DFT may not use (17 atoms): 9 s on 4 vCPUs (AMD EPYC).", "r²SCAN single point, 3 runs (17 atoms): from 15 s (6×6×6 k-mesh, light settings) to 32 s (3×3×3 k-mesh, spin-polarised) on 4 vCPUs (Intel Xeon), summing to 75 s.", "r²SCAN single point, 4 runs (spin-polarised): from 7 s (17 atoms, 7×7×7 k-mesh) to 30 s (34 atoms, 108 k-points, light settings) on 16 vCPUs, summing to 80 s.", "r²SCAN relaxation, 2 runs (spin-polarised): 21 s (17 atoms, 5×5×5 k-mesh, 5 steps) and 62 s (34 atoms, 54 k-points, 4 steps) on 16 vCPUs (Intel Xeon).", "r²SCAN single point with band energies (34 atoms, 128 k-points, bands at 36 k-points, spin-polarised): 2.1 min on 16 vCPUs (Intel Xeon).", "Together these used 83 vCPU-minutes."]}}